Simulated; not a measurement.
{"formula": "CoRh2O4", "space_group": "Fd-3m", "property": "electronic permittivity and Born charges", "method": {"name": "HSE06 perturbation theory, with the ions held, on the structure from r²SCAN+U (U = 2.3 eV on Co), in its magnetic order", "program": "dft", "known_error": "In our tests of HSE06 on 15 magnetic insulators, beside four in which it gave no value or didn't finish, the electronic permittivity was typically 6% from the measured one, and no crystal's mean error was much over 10%, except in two compounds of Eu, whose values were 20 and 51% too high."}, "notes": ["The indices and the reflectance, at normal incidence, hold well below the gap and above the vibrations, and the polarisability is by Clausius and Mossotti's relation.", "Tensors have x along a and y in the plane of a and b, and a Born tensor is that of the atom at its site's listed position, with a row for each direction of the field.", "The structure's stability wasn't tested in HSE06.", "The remaining notes are on the crystal's structure and ground state.", "In our tests on oxides, the gap in r²SCAN with a U missed measured ones by 0.5 eV on average, and was about as often too wide as too narrow.", "r²SCAN+U can choose the wrong magnetic order, or give one to a crystal that really has none."], "caution": "Some of these results are doubtful; see the notes after them.", "values": {"electronic_permittivity": 6.15, "refractive_index": 2.48, "principal_refractive_indices": [2.481, 2.481, 2.481], "birefringence": 0.0, "reflectance_below_the_gap": 0.181, "electronic_polarisability_Å3_per_formula_unit": 11.7, "electronic_permittivity_tensor": [[6.15, 0, 0], [0, 6.15, 0], [0, 0, 6.15]], "born_charges_e": [{"site": "Co", "mean": 2.43}, {"site": "Rh", "mean": 2.94, "tensor": [[2.94, 0.55, 0.55], [0.55, 2.94, 0.55], [0.55, 0.55, 2.94]]}, {"site": "O", "mean": -2.08, "tensor": [[-2.08, -0.02, -0.02], [-0.02, -2.08, -0.02], [-0.02, -0.02, -2.08]]}]}, "structure": {"origin_choice": 2, "cell": {"a": 8.528}, "sites": [["Co", "8a", 0.125, 0.125, 0.125], ["Rh", "16d", 0.5, 0.5, 0.5], ["O", "32e", 0.26, 0.26, 0.26]], "relaxed_in": "r²SCAN+U (U = 2.3 eV on Co)", "starting_structure": "a calculated one from the Materials Project"}, "ground_state": {"method": "r²SCAN+U", "program": "dft", "energy_above_hull_meV_per_atom": 0, "magnetic_order": "antiferromagnetic"}, "notes_on_the_results": {"notes": ["Where the gap without exact exchange is narrow or closed, as it is here, HSE06's electronic permittivity can be far off."]}, "run_times": {"this_property": ["HSE06 single point (14 atoms, 4×4×4 k-mesh, spin-polarised): 77 s on 16 vCPUs (AMD EPYC).", "HSE06 DFPT permittivity and Born charges with their ground state (14 atoms, 4×4×4 k-mesh, 6×6×6 k-mesh for the field's response in a reduced basis, 2×2×2 k-mesh for the exact exchange in that response, spin-polarised): 9.2 min on 32 vCPUs (AMD EPYC).", "Together these used 5.3 vCPU-hours."]}}